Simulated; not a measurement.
{"material": "amorphous Al₀.₆Ta₀.₄O₁.₉ on Si", "family": "amorphous insulators on silicon, germanium and other cubic channels", "design": {"channel": "Si", "host": "Al", "guest": "Ta", "share": 0.4, "nitrogen": 0}, "what": "one periodic stack of amorphous Al₀.₆Ta₀.₄O₁.₉ and Si(001), with two interfaces", "formula": "Al24Ta16O92Si88", "method": "A stack is periodic, with two abrupt interfaces on Si(001), and has no native oxide, interlayer, hydrogen or fixed charge. The insulator has just enough extra anions to take the electrons of the faces' cut bonds. The insulator was melted and quenched between the faces by the learned potential PET-MAD, with every mass set to 25 u, under restraints that keep the channel whole, its back bonds free of anions, the anions apart and the film unpolarised. Then r²SCAN relaxed it for up to about eight steps at one k-point, with the channel's inner planes held, and lined up the two sides by the potentials at their atoms. The insulator's edges are medians over 6 cells of the glass alone, which PET-MAD quenched and r²SCAN relaxed. They are from PBE0 with 1/ε∞ of exact exchange, in one snapshot of PET-MAD's zero-point and 300 K vibrations. The channel's edges are HSE06's at r²SCAN's lattice, with the valence edge raised as spin–orbit coupling raises r²SCAN's. The code is our DFT code, but for the channel's lattice and spin–orbit shift and the glass's ε∞, which are VASP's.", "check_against_measurements": {"summary": "This method failed its check, against internal photoemission from one group on 12 channels and photoemission from seven groups on silicon. Between channels, a change in the insulator's conduction edge over the channel's valence edge was 0.68 eV off (root mean square), where 0.5 was allowed and predicting no change gives 0.70. A change of insulator was 0.69 eV off for electrons, against 0.64, and 0.87 for holes, against 0.92. Without silica, both were about twice as far off as predicting no change. Against internal photoemission, the conduction edges of insulators other than silica lay 0.5 eV too low on silicon, on average, and 0.5 eV too high on germanium. Barriers for holes were 0.7 eV too high on average, and Al₂O₃'s and HfO₂'s on silicon 0.9 to 2.3 eV too high. Nine of the alloy channels weren't compared, SiGe among them. The channel's gap, which the barrier for electrons subtracts, is unchecked, as are the density, the permittivity and the bonds.", "properties": {}}, "caveats": ["The potential feels no long-range field, and it sets where the ions near the interface end up, and so the interface's dipole. Melting eight pairs again in r²SCAN moved their mean barriers by up to 0.7 eV, and the standard errors leave that out.", "A stack has a gap if r²SCAN gives it over 0.3 eV at its one k-point. The others are averaged in, and the mean is unsound if they are the majority.", "By our own rule, a cell is partly crystallised if its cations' strongest Bragg peak is over half a perfect crystal's. Glassy ones have 0.15 to 0.4 of it, and some lie between.", "The hybrid's gaps of these glasses can miss those of real films by about 2 eV either way. Silica's is 9.9 eV against a measured 8.9 (Afanas'ev and Stesmans, 2000)."], "why_null": "On silicon, melts by this potential put the conduction edges of Al₂O₃, AlN and ZrO₂ 0.9 to 1.7 eV below those from internal photoemission, so such melts' barriers are left null where the cations are mostly Al or mostly Zr.", "against_photoemission": "This very pair wasn't compared. In the check's Al₂O₃ on Si, the insulator's conduction edge over the channel's valence edge is 1.37 eV below the median of 4 series of measurements (whose values span 0.6 eV), and the barrier for holes is 1.87 eV above the median of 6 series of measurements (whose values span 1.0 eV). This design may miss by another amount.", "this_stack": {"electron_barrier_ev": null, "hole_barrier_ev": null, "r2scan_gap_at_one_k_point_ev": 0.661}, "mean_of_all_stacks": {"electron_barrier_ev": null, "hole_barrier_ev": null, "percent_with_a_gap": 70.0}, "partly_crystallised": false, "strongest_bragg_peak_of_the_cations": 0.223, "mean_atom_of_the_channel_faces": {"bonds_to_insulator_anions": 2.0, "bonds_to_insulator_cations": 0.0, "bonds_along_the_face": 0.0, "share_with_under_four_bonds": 0.0}, "largest_force_left_ev_angstrom": 0.094, "quench_ps": 13.8, "structure_from_learned_potential": {"lattice_angstrom": [[10.88, 0.0, 0.0], [0.0, 10.88, 0.0], [0.0, 0.0, 31.085]], "sites_fractional": [["Si", 0.9643, 0.9844, 0.439], ["Si", 0.27, 0.2832, 0.4344], ["Si", 0.965, 0.4816, 0.4383], ["Si", 0.2673, 0.7658, 0.4423], ["Si", 0.4717, 0.9783, 0.4439], ["Si", 0.765, 0.2701, 0.4364], ["Si", 0.4734, 0.4906, 0.4392], ["Si", 0.7568, 0.778, 0.4425], ["Si", 0.1177, 0.3832, 0.3938], ["Si", 0.3734, 0.1248, 0.3971], ["Si", 0.1212, 0.876, 0.3993], ["Si", 0.371, 0.6308, 0.394], ["Si", 0.6196, 0.3808, 0.3958], ["Si", 0.8701, 0.1276, 0.3925], ["Si", 0.6179, 0.8807, 0.3964], ["Si", 0.8623, 0.63, 0.3967], ["Si", 0.0016, 0.2493, 0.35], ["Si", 0.2459, 0.0002, 0.3526], ["Si", 0.9986, 0.7493, 0.3529], ["Si", 0.2481, 0.5034, 0.3501], ["Si", 0.5002, 0.2485, 0.3518], ["Si", 0.7451, 0.9997, 0.3504], ["Si", 0.5012, 0.7511, 0.3508], ["Si", 0.7459, 0.5022, 0.3509], ["Si", 0.125, 0.125, 0.3062], ["Si", 0.375, 0.375, 0.3062], ["Si", 0.125, 0.625, 0.3062], ["Si", 0.375, 0.875, 0.3062], ["Si", 0.625, 0.125, 0.3062], ["Si", 0.875, 0.375, 0.3062], ["Si", 0.625, 0.625, 0.3062], ["Si", 0.875, 0.875, 0.3062], ["Si", 0.0, 0.0, 0.2625], ["Si", 0.25, 0.25, 0.2625], ["Si", 0.0, 0.5, 0.2625], ["Si", 0.25, 0.75, 0.2625], ["Si", 0.5, 0.0, 0.2625], ["Si", 0.75, 0.25, 0.2625], ["Si", 0.5, 0.5, 0.2625], ["Si", 0.75, 0.75, 0.2625], ["Si", 0.125, 0.375, 0.2187], ["Si", 0.375, 0.125, 0.2187], ["Si", 0.125, 0.875, 0.2187], ["Si", 0.375, 0.625, 0.2187], ["Si", 0.625, 0.375, 0.2187], ["Si", 0.875, 0.125, 0.2187], ["Si", 0.625, 0.875, 0.2187], ["Si", 0.875, 0.625, 0.2187], ["Si", 0.0, 0.25, 0.175], ["Si", 0.25, 0.0, 0.175], ["Si", 0.0, 0.75, 0.175], ["Si", 0.25, 0.5, 0.175], ["Si", 0.5, 0.25, 0.175], ["Si", 0.75, 0.0, 0.175], ["Si", 0.5, 0.75, 0.175], ["Si", 0.75, 0.5, 0.175], ["Si", 0.125, 0.125, 0.1312], ["Si", 0.375, 0.375, 0.1312], ["Si", 0.125, 0.625, 0.1312], ["Si", 0.375, 0.875, 0.1312], ["Si", 0.625, 0.125, 0.1312], ["Si", 0.875, 0.375, 0.1312], ["Si", 0.625, 0.625, 0.1312], ["Si", 0.875, 0.875, 0.1312], ["Si", 0.0047, 0.9972, 0.0877], ["Si", 0.2527, 0.2471, 0.0865], ["Si", 0.0023, 0.4996, 0.0883], ["Si", 0.2548, 0.7481, 0.0886], ["Si", 0.5005, 0.9978, 0.0874], ["Si", 0.748, 0.2535, 0.0892], ["Si", 0.5024, 0.4997, 0.0864], ["Si", 0.7517, 0.7474, 0.0865], ["Si", 0.1316, 0.3793, 0.0447], ["Si", 0.3755, 0.1197, 0.042], ["Si", 0.1363, 0.8753, 0.0446], ["Si", 0.3827, 0.6306, 0.0436], ["Si", 0.6306, 0.378, 0.0425], ["Si", 0.8789, 0.13, 0.049], ["Si", 0.6252, 0.8713, 0.0434], ["Si", 0.879, 0.6212, 0.0432], ["Si", 0.9827, 0.2723, 0.006], ["Si", 0.274, 0.9743, 0.9961], ["Si", 0.035, 0.7245, 0.0053], ["Si", 0.2414, 0.5229, 0.0018], ["Si", 0.5292, 0.2235, 0.0034], ["Si", 0.7387, 0.0222, 0.0076], ["Si", 0.4858, 0.7686, 0.9963], ["Si", 0.7785, 0.4775, 0.9977], ["O", 0.4382, 0.3503, 0.8669], ["O", 0.6343, 0.1207, 0.9933], ["Al", 0.3934, 0.664, 0.8251], ["O", 0.3674, 0.8186, 0.8414], ["Al", 0.5711, 0.6696, 0.5153], ["Al", 0.7715, 0.4599, 0.8535], ["O", 0.881, 0.3701, 0.9873], ["O", 0.9665, 0.0375, 0.8997], ["O", 0.8692, 0.2986, 0.7469], ["O", 0.2188, 0.6949, 0.4838], ["Al", 0.9291, 0.6943, 0.8388], ["Ta", 0.1307, 0.1548, 0.9158], ["O", 0.4235, 0.0212, 0.7135], ["Al", 0.1441, 0.5396, 0.7845], ["Ta", 0.3282, 0.9793, 0.8329], ["O", 0.0472, 0.666, 0.8019], ["Al", 0.2017, 0.5245, 0.687], ["O", 0.7266, 0.4887, 0.7983], ["O", 0.9895, 0.7918, 0.9607], ["Al", 0.6732, 0.6375, 0.8143], ["O", 0.5373, 0.6914, 0.7927], ["O", 0.6333, 0.5996, 0.5619], ["Ta", 0.7492, 0.9377, 0.5958], ["O", 0.6577, 0.145, 0.7058], ["Ta", 0.2068, 0.3054, 0.5372], ["O", 0.0445, 0.7061, 0.5528], ["O", 0.0412, 0.2739, 0.8863], ["O", 0.7119, 0.2015, 0.4779], ["O", 0.3507, 0.2773, 0.5656], ["Al", 0.6432, 0.1055, 0.5141], ["Al", 0.1135, 0.6137, 0.5158], ["O", 0.2916, 0.5745, 0.7987], ["O", 0.4072, 0.0481, 0.6107], ["O", 0.2467, 0.6609, 0.6605], ["O", 0.6405, 0.4116, 0.7185], ["O", 0.161, 0.4892, 0.8802], ["O", 0.7598, 0.7656, 0.6098], ["Ta", 0.4954, 0.3792, 0.6904], ["Al", 0.0672, 0.8238, 0.5867], ["O", 0.1332, 0.6212, 0.9884], ["O", 0.9625, 0.9592, 0.5795], ["O", 0.365, 0.4969, 0.6972], ["Al", 0.7923, 0.9184, 0.7833], ["O", 0.7135, 0.3935, 0.6101], ["Al", 0.7292, 0.3578, 0.7621], ["O", 0.542, 0.5558, 0.6529], ["O", 0.8037, 0.9322, 0.6602], ["O", 0.1778, 0.4701, 0.539], ["O", 0.2107, 0.026, 0.9528], ["O", 0.8652, 0.8794, 0.4542], ["O", 0.6659, 0.5808, 0.8694], ["O", 0.7325, 0.532, 0.9526], ["O", 0.2506, 0.9242, 0.6734], ["O", 0.4961, 0.2805, 0.6414], ["O", 0.871, 0.3688, 0.4513], ["Ta", 0.6831, 0.5591, 0.6161], ["Ta", 0.5353, 0.1145, 0.7522], ["Al", 0.7305, 0.2463, 0.589], ["O", 0.4874, 0.2598, 0.9546], ["O", 0.9123, 0.5408, 0.8629], ["O", 0.9216, 0.7489, 0.7233], ["Ta", 0.829, 0.75, 0.6741], ["O", 0.1656, 0.7951, 0.7283], ["Al", 0.0385, 0.773, 0.7596], ["O", 0.762, 0.777, 0.9121], ["O", 0.2115, 0.241, 0.4817], ["O", 0.808, 0.9762, 0.9645], ["O", 0.4456, 0.7711, 0.6305], ["O", 0.623, 0.1653, 0.879], ["O", 0.6806, 0.7467, 0.7063], ["Al", 0.0267, 0.4159, 0.8612], ["O", 0.2533, 0.1791, 0.661], ["O", 0.845, 0.0107, 0.7377], ["Ta", 0.4675, 0.2038, 0.8976], ["O", 0.0939, 0.1908, 0.5609], ["O", 0.6886, 0.7413, 0.4865], ["O", 0.1128, 0.539, 0.7308], ["O", 0.5244, 0.0267, 0.4899], ["O", 0.0118, 0.5406, 0.4817], ["Al", 0.3048, 0.8894, 0.728], ["O", 0.972, 0.825, 0.869], ["Ta", 0.1112, 0.2554, 0.6772], ["O", 0.4559, 0.7688, 0.5385], ["Ta", 0.9964, 0.011, 0.8366], ["O", 0.5881, 0.932, 0.5851], ["O", 0.2311, 0.8621, 0.586], ["O", 0.8127, 0.3092, 0.8521], ["Ta", 0.8928, 0.8797, 0.9232], ["O", 0.7715, 0.018, 0.5383], ["O", 0.9607, 0.1731, 0.6674], ["Al", 0.4623, 0.1962, 0.5939], ["O", 0.0109, 0.1522, 0.8061], ["O", 0.062, 0.4069, 0.8058], ["O", 0.4507, 0.2603, 0.7326], ["O", 0.6282, 0.9308, 0.7655], ["O", 0.3105, 0.4772, 0.9576], ["O", 0.8206, 0.5856, 0.6551], ["Ta", 0.9503, 0.0979, 0.5419], ["O", 0.656, 0.2207, 0.7877], ["Al", 0.3444, 0.049, 0.6629], ["Ta", 0.4059, 0.8635, 0.5843], ["O", 0.3965, 0.0511, 0.8865], ["O", 0.4228, 0.7688, 0.7189], ["O", 0.8579, 0.2362, 0.5553], ["O", 0.1689, 0.0325, 0.8589], ["O", 0.2721, 0.2561, 0.9115], ["O", 0.4537, 0.0786, 0.8044], ["O", 0.3675, 0.8739, 0.4555], ["O", 0.3797, 0.8713, 0.9841], ["O", 0.7897, 0.7515, 0.8101], ["Al", 0.0075, 0.2848, 0.7735], ["O", 0.3722, 0.3829, 0.4516], ["O", 0.1337, 0.41, 0.6546], ["O", 0.9946, 0.0578, 0.4856], ["O", 0.2627, 0.9567, 0.7777], ["O", 0.5451, 0.7063, 0.9544], ["O", 0.5957, 0.1944, 0.5609], ["Al", 0.7317, 0.1767, 0.8377], ["O", 0.8065, 0.028, 0.8291], ["O", 0.5151, 0.5524, 0.4833], ["O", 0.1252, 0.262, 0.7352], ["O", 0.9748, 0.897, 0.7905], ["O", 0.0191, 0.7931, 0.6422], ["O", 0.0543, 0.2024, 0.9678], ["Al", 0.1558, 0.7922, 0.6709], ["Ta", 0.318, 0.4569, 0.8971], ["Al", 0.5677, 0.7888, 0.7443], ["O", 0.7513, 0.1142, 0.6228], ["Al", 0.6652, 0.6501, 0.9229], ["O", 0.4019, 0.5921, 0.877], ["Ta", 0.8127, 0.092, 0.6877], ["Al", 0.412, 0.6613, 0.6716]]}, "structure_after_r2scan": {"lattice_angstrom": [[10.88, 0.0, 0.0], [0.0, 10.88, 0.0], [0.0, 0.0, 31.085]], "sites_fractional": [["Si", 0.9643, 0.9794, 0.4352], ["Si", 0.2701, 0.2793, 0.432], ["Si", 0.9641, 0.4759, 0.4362], ["Si", 0.2659, 0.7601, 0.4399], ["Si", 0.4702, 0.9726, 0.4416], ["Si", 0.7646, 0.2646, 0.4337], ["Si", 0.4739, 0.486, 0.4358], ["Si", 0.7567, 0.7736, 0.4399], ["Si", 0.1172, 0.3798, 0.3929], ["Si", 0.3735, 0.1213, 0.3961], ["Si", 0.1212, 0.8721, 0.3979], ["Si", 0.3704, 0.6275, 0.3925], ["Si", 0.6198, 0.3768, 0.3943], ["Si", 0.8703, 0.1245, 0.3906], ["Si", 0.6171, 0.8773, 0.3954], ["Si", 0.8625, 0.626, 0.3958], ["Si", 0.001, 0.248, 0.349], ["Si", 0.2454, 0.998, 0.3517], ["Si", 0.997, 0.7471, 0.352], ["Si", 0.247, 0.501, 0.3493], ["Si", 0.4991, 0.2466, 0.3508], ["Si", 0.7438, 0.9974, 0.3494], ["Si", 0.4999, 0.7492, 0.3498], ["Si", 0.7454, 0.5001, 0.35], ["Si", 0.125, 0.125, 0.3062], ["Si", 0.375, 0.375, 0.3062], ["Si", 0.125, 0.625, 0.3062], ["Si", 0.375, 0.875, 0.3062], ["Si", 0.625, 0.125, 0.3062], ["Si", 0.875, 0.375, 0.3062], ["Si", 0.625, 0.625, 0.3062], ["Si", 0.875, 0.875, 0.3062], ["Si", 0.0, 0.0, 0.2625], ["Si", 0.25, 0.25, 0.2625], ["Si", 0.0, 0.5, 0.2625], ["Si", 0.25, 0.75, 0.2625], ["Si", 0.5, 0.0, 0.2625], ["Si", 0.75, 0.25, 0.2625], ["Si", 0.5, 0.5, 0.2625], ["Si", 0.75, 0.75, 0.2625], ["Si", 0.125, 0.375, 0.2187], ["Si", 0.375, 0.125, 0.2187], ["Si", 0.125, 0.875, 0.2187], ["Si", 0.375, 0.625, 0.2187], ["Si", 0.625, 0.375, 0.2187], ["Si", 0.875, 0.125, 0.2187], ["Si", 0.625, 0.875, 0.2187], ["Si", 0.875, 0.625, 0.2187], ["Si", 0.0, 0.25, 0.175], ["Si", 0.25, 0.0, 0.175], ["Si", 0.0, 0.75, 0.175], ["Si", 0.25, 0.5, 0.175], ["Si", 0.5, 0.25, 0.175], ["Si", 0.75, 0.0, 0.175], ["Si", 0.5, 0.75, 0.175], ["Si", 0.75, 0.5, 0.175], ["Si", 0.125, 0.125, 0.1312], ["Si", 0.375, 0.375, 0.1312], ["Si", 0.125, 0.625, 0.1312], ["Si", 0.375, 0.875, 0.1312], ["Si", 0.625, 0.125, 0.1312], ["Si", 0.875, 0.375, 0.1312], ["Si", 0.625, 0.625, 0.1312], ["Si", 0.875, 0.875, 0.1312], ["Si", 0.0049, 0.9971, 0.0874], ["Si", 0.2535, 0.2462, 0.0863], ["Si", 0.0024, 0.4996, 0.088], ["Si", 0.2547, 0.7485, 0.0881], ["Si", 0.5012, 0.997, 0.0868], ["Si", 0.7488, 0.2523, 0.0887], ["Si", 0.5029, 0.4993, 0.0861], ["Si", 0.7518, 0.7473, 0.0861], ["Si", 0.1327, 0.3789, 0.0444], ["Si", 0.3759, 0.119, 0.0409], ["Si", 0.1354, 0.8751, 0.0434], ["Si", 0.3841, 0.6314, 0.0429], ["Si", 0.6307, 0.3768, 0.0415], ["Si", 0.8795, 0.129, 0.0477], ["Si", 0.6262, 0.871, 0.0421], ["Si", 0.8785, 0.6209, 0.0422], ["Si", 0.9823, 0.2746, 0.0059], ["Si", 0.2751, 0.9724, 0.9953], ["Si", 0.0364, 0.7218, 0.0046], ["Si", 0.2417, 0.5236, 0.0022], ["Si", 0.5317, 0.2206, 0.0026], ["Si", 0.7395, 0.0219, 0.006], ["Si", 0.4856, 0.7693, 0.995], ["Si", 0.7791, 0.4758, 0.997], ["O", 0.4408, 0.3429, 0.8662], ["O", 0.6357, 0.1187, 0.9892], ["Al", 0.3973, 0.6573, 0.8246], ["O", 0.3738, 0.811, 0.8415], ["Al", 0.5749, 0.6613, 0.5121], ["Al", 0.773, 0.4549, 0.8525], ["O", 0.8827, 0.3704, 0.9849], ["O", 0.9709, 0.0342, 0.8975], ["O", 0.8769, 0.3039, 0.747], ["O", 0.219, 0.6869, 0.4814], ["Al", 0.9322, 0.69, 0.8366], ["Ta", 0.1272, 0.1529, 0.916], ["O", 0.4289, 0.009, 0.7104], ["Al", 0.1482, 0.5358, 0.782], ["Ta", 0.3307, 0.9693, 0.8309], ["O", 0.0493, 0.6611, 0.7991], ["Al", 0.2086, 0.5085, 0.6848], ["O", 0.7259, 0.4843, 0.797], ["O", 0.991, 0.7873, 0.9588], ["Al", 0.6756, 0.6329, 0.8133], ["O", 0.5401, 0.6859, 0.7911], ["O", 0.6332, 0.5885, 0.5591], ["Ta", 0.7557, 0.921, 0.5915], ["O", 0.6591, 0.1315, 0.7007], ["Ta", 0.2089, 0.2926, 0.5352], ["O", 0.0494, 0.6899, 0.5518], ["O", 0.0419, 0.2706, 0.8836], ["O", 0.711, 0.1922, 0.4746], ["O", 0.3539, 0.2597, 0.5625], ["Al", 0.6457, 0.0942, 0.5106], ["Al", 0.117, 0.6012, 0.5133], ["O", 0.2941, 0.5777, 0.7953], ["O", 0.4131, 0.035, 0.6081], ["O", 0.2519, 0.6448, 0.658], ["O", 0.6463, 0.4, 0.7159], ["O", 0.1677, 0.4864, 0.8791], ["O", 0.7671, 0.7475, 0.6064], ["Ta", 0.5022, 0.3655, 0.6878], ["Al", 0.071, 0.811, 0.584], ["O", 0.1344, 0.62, 0.9861], ["O", 0.9636, 0.9424, 0.5756], ["O", 0.372, 0.4827, 0.6944], ["Al", 0.7941, 0.9117, 0.7812], ["O", 0.7199, 0.3814, 0.6061], ["Al", 0.7338, 0.3535, 0.7611], ["O", 0.5482, 0.5424, 0.6494], ["O", 0.8042, 0.9151, 0.6559], ["O", 0.181, 0.4573, 0.5361], ["O", 0.2104, 0.0254, 0.9515], ["O", 0.8649, 0.876, 0.451], ["O", 0.6707, 0.5791, 0.8682], ["O", 0.7315, 0.5279, 0.9513], ["O", 0.261, 0.9043, 0.67], ["O", 0.4995, 0.2672, 0.6386], ["O", 0.8693, 0.3637, 0.4491], ["Ta", 0.6886, 0.5474, 0.6122], ["Ta", 0.5391, 0.1026, 0.7498], ["Al", 0.7357, 0.2336, 0.585], ["O", 0.488, 0.258, 0.9532], ["O", 0.9166, 0.5349, 0.8597], ["O", 0.9293, 0.7368, 0.7205], ["Ta", 0.8338, 0.7353, 0.6721], ["O", 0.1696, 0.7831, 0.7255], ["Al", 0.0425, 0.7699, 0.7575], ["O", 0.7639, 0.7718, 0.9112], ["O", 0.2139, 0.2328, 0.4795], ["O", 0.8098, 0.9749, 0.9624], ["O", 0.4481, 0.7544, 0.6263], ["O", 0.6208, 0.1555, 0.8759], ["O", 0.6861, 0.7343, 0.7046], ["Al", 0.0351, 0.414, 0.8596], ["O", 0.2471, 0.1554, 0.659], ["O", 0.8446, 0.9945, 0.7333], ["Ta", 0.4683, 0.1977, 0.897], ["O", 0.0951, 0.1771, 0.5586], ["O", 0.6918, 0.7371, 0.4848], ["O", 0.119, 0.5238, 0.7283], ["O", 0.5232, 0.0175, 0.4882], ["O", 0.0112, 0.5334, 0.4798], ["Al", 0.3118, 0.8732, 0.7252], ["O", 0.9696, 0.8231, 0.8663], ["Ta", 0.1116, 0.2414, 0.6757], ["O", 0.4588, 0.7594, 0.5351], ["Ta", 0.9982, 0.0066, 0.8346], ["O", 0.5939, 0.9151, 0.5827], ["O", 0.2341, 0.8516, 0.5823], ["O", 0.8079, 0.3033, 0.8492], ["Ta", 0.8931, 0.8754, 0.9224], ["O", 0.7737, 0.005, 0.5348], ["O", 0.9564, 0.1664, 0.6663], ["Al", 0.4669, 0.1831, 0.5909], ["O", 0.0118, 0.148, 0.804], ["O", 0.0722, 0.4026, 0.8045], ["O", 0.4538, 0.2475, 0.7294], ["O", 0.6298, 0.9226, 0.7623], ["O", 0.3117, 0.4754, 0.9579], ["O", 0.8248, 0.5721, 0.6529], ["Ta", 0.9529, 0.0854, 0.5387], ["O", 0.6599, 0.2113, 0.7835], ["Al", 0.3483, 0.0335, 0.6601], ["Ta", 0.4089, 0.8513, 0.5811], ["O", 0.3946, 0.0474, 0.8832], ["O", 0.4304, 0.7544, 0.7152], ["O", 0.8599, 0.2245, 0.55], ["O", 0.1701, 0.0218, 0.8541], ["O", 0.2713, 0.253, 0.9096], ["O", 0.4549, 0.0699, 0.8009], ["O", 0.3658, 0.8686, 0.4531], ["O", 0.3803, 0.8714, 0.9809], ["O", 0.793, 0.7458, 0.8069], ["Al", 0.0147, 0.2819, 0.7722], ["O", 0.3716, 0.3796, 0.4487], ["O", 0.1437, 0.3934, 0.6522], ["O", 0.9977, 0.0507, 0.4825], ["O", 0.272, 0.9394, 0.7749], ["O", 0.5439, 0.7069, 0.9525], ["O", 0.6001, 0.181, 0.5582], ["Al", 0.73, 0.1697, 0.8353], ["O", 0.8066, 0.0226, 0.8258], ["O", 0.5184, 0.5465, 0.4799], ["O", 0.1299, 0.2506, 0.7334], ["O", 0.9792, 0.8939, 0.7874], ["O", 0.0252, 0.7813, 0.6396], ["O", 0.0533, 0.2062, 0.9662], ["Al", 0.1614, 0.7761, 0.6684], ["Ta", 0.3216, 0.4491, 0.8981], ["Al", 0.5722, 0.7775, 0.7421], ["O", 0.7588, 0.0988, 0.618], ["Al", 0.6646, 0.647, 0.9225], ["O", 0.4068, 0.5813, 0.8752], ["Ta", 0.8119, 0.0758, 0.6832], ["Al", 0.4181, 0.6465, 0.6682]]}, "definitions": "The barrier for holes is the channel's valence edge less the insulator's, and that for electrons is the insulator's conduction edge less the channel's. By our own rule, the glass's valence edge passes over one filled level for every 20 anions, which in oxides usually puts it 0.2 to 0.7 eV under the highest, and with nitrogen can put it further. Its conduction edge passes over up to as many empty levels that are spread over fewer than ten atoms.", "run_times": ["r²SCAN and HSE06 on the channel's crystal in our DFT code (8 atoms): 26 s on 16 vCPUs (Intel Xeon).", "melt, quench and vibrations of the glass with PET-MAD, 6 runs (110 atoms): 2,132 to 2,252 s each on 4 vCPUs (AMD EPYC).", "r²SCAN relaxation of the glass in our DFT code, 6 runs (110 atoms): 205 to 323 s each on 16 vCPUs (AMD EPYC, Intel Xeon).", "levels of the glass in our DFT code, once with HSE06 and twice with dielectric-dependent PBE0, 6 runs (110 atoms): 183 to 778 s each on 16 vCPUs (AMD EPYC, Intel Xeon).", "melt and quench of the insulator on the channel with PET-MAD, 10 runs (220 atoms): 683 to 1,716 s each on 16 vCPUs (AMD EPYC, Intel Xeon).", "r²SCAN relaxation of the stack in our DFT code, 10 runs (220 atoms): 88 to 521 s each on 16 vCPUs (AMD EPYC, Intel Xeon)."]}